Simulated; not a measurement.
{"material": "MoTeS on PtTeS", "family": "stacked monolayers of transition-metal dichalcogenides", "design": {"first": "PtTeS", "second": "MoTeS"}, "what": "The band offsets of one monolayer on another. The barrier for an electron is the second sheet's conduction edge less the first's, and for a hole the first's valence edge less the second's. Where a sheet's two faces are of different elements, the one named last faces the other sheet. A polar sheet's free structure may be given either way up. No sheet's stability was tested. Structures are Cartesian, in Å.", "method": "Each free sheet is relaxed in r²SCAN+rVV10 within its structure type, after a rough relaxation in PBEsol. Its band edges against the vacuum are HSE06's, with r²SCAN's shift by spin–orbit coupling. A slightly strained common cell, relaxed in r²SCAN+rVV10, adds the dipole that joining makes. It stands for a twisted or incommensurate stack, on which the spacing and binding depend. The sheets' mixing of states and screening of each other are left out, as are excitons, and an alloy is one ordered cell. All is in VASP, without spin polarisation.", "check_against_measurements": {"summary": "Five measured barriers for electrons, all between dichalcogenides of Mo, W or Pt, were missed by 0.07 eV on average, and the difference between two that share a sheet by 0.13 eV, against 0.29 for predicting no change. Three are differences of excitons' energies that neglect their binding, so are probably too small (Baranowski 2017, Catanzaro 2023, Zhao 2024), one is converted from a valence offset (Li 2021, with Goryca 2019's gaps), and the only one from tunnelling spectra was missed by 0.26 eV (Zhang 2025). No polar sheet, no sheet of Zr, Hf or Pd, and no gap or binding energy was checked.", "properties": {"barrier for electrons": {"bar": "missed, with only five measured junctions and four independent changes, where it asks for six of each (their error in a change was 0.13 eV, against 0.29 for predicting none)", "least_change_taken_as_resolved": "0.3 eV"}}, "failed": {"barrier for holes": "an error in a change of 1.12 eV, against a bar of 0.35 and 1.07 for predicting no change, mostly through three doubtful measurements among nine"}}, "caution": "Some of these results are doubtful; see the notes after them.", "first": {"name": "PtTeS", "formula": "PtTeS", "structure_type": "octahedra, like CdI₂", "edges_against_the_facing_vacuum_eV": {"r2SCAN": {"valence": -6.576, "conduction": -5.498}, "HSE06": {"valence": -6.78, "conduction": -5.339}, "HSE06_with_spin_orbit_shift": {"valence": -6.597, "conduction": -5.367}}, "edges_in_this_cell's_zone": ["Γ", "K"], "gap_eV": 1.23, "least_direct_gap_eV": 1.786, "vacuum_rise_from_far_to_facing_side_eV": 1.621, "before_relaxing": {"symbols": ["S", "Pt", "Te"], "cell": [[3.4463, 0.0, 0.0], [-1.72315, 2.984583, 0.0], [0.0, 0.0, 17.243592]], "positions": [[-0.0, 1.989722, 7.0], [0.0, 0.0, 8.359818], [1.72315, 0.994861, 10.243592]]}, "relaxed": {"symbols": ["S", "Pt", "Te"], "cell": [[3.755893, 0.0, 0.0], [-1.877947, 3.252699, 0.0], [0.0, 0.0, 16.6527]], "positions": [[-0.0, 2.168466, 7.0], [-0.0, 0.0, 8.208981], [1.877947, 1.084233, 9.6527]]}}, "second": {"name": "MoTeS", "formula": "MoTeS", "structure_type": "trigonal prisms, like MoS₂", "edges_against_the_facing_vacuum_eV": {"r2SCAN": {"valence": -6.036, "conduction": -4.918}, "HSE06": {"valence": -6.316, "conduction": -4.807}, "HSE06_with_spin_orbit_shift": {"valence": -6.302, "conduction": -4.812}}, "edges_in_this_cell's_zone": ["0.06 Å⁻¹ from Γ", "K"], "gap_eV": 1.49, "least_direct_gap_eV": 1.747, "vacuum_rise_from_far_to_facing_side_eV": 1.564, "before_relaxing": {"symbols": ["S", "Mo", "Te"], "cell": [[3.1571, 0.0, 0.0], [-1.57855, 2.734129, 0.0], [0.0, 0.0, 17.622371]], "positions": [[-0.0, 1.822753, 7.0], [0.0, 0.0, 8.576602], [-0.0, 1.822753, 10.622371]]}, "relaxed": {"symbols": ["S", "Mo", "Te"], "cell": [[3.353592, 0.0, 0.0], [-1.676796, 2.904296, 0.0], [0.0, 0.0, 17.358721]], "positions": [[-0.0, 1.936197, 7.0], [-0.0, 0.0, 8.468787], [-0.0, 1.936197, 10.358721]]}}, "alignment": "type II, with electrons in PtTeS and holes in MoTeS, 1.06 eV apart", "barriers_from_first_into_second_eV": {"electron": 0.432, "hole": -0.172}, "stack": {"principal_strains": [[0.0156, 0.0156], [-0.0149, -0.0149]], "spacing_A": 3.217, "rigid_binding_meV_per_A2": 16.89, "rise_of_second_sheet_by_the_dipole_eV": -0.123, "before_relaxing": {"symbols": ["S", "Pt", "Te", "S", "Pt", "Te", "S", "Pt", "Te", "S", "Mo", "Te", "S", "Mo", "Te", "S", "Mo", "Te", "S", "Mo", "Te"], "cell": [[6.607062, 0.0, 0.0], [-3.30353, 5.721883, 0.0], [0.0, 0.0, 23.413421]], "positions": [[2.202354, 3.814588, 9.6527], [0.0, 3.814589, 8.443719], [1.101177, 1.907294, 7.0], [2.202354, -0.0, 9.6527], [0.0, 0.0, 8.443719], [-2.202354, 3.814588, 7.0], [-1.101177, 1.907294, 9.6527], [3.303531, 1.907294, 8.443719], [4.404708, -1e-06, 7.0], [0.31, 2.077294, 13.0547], [-1.341765, 3.030941, 14.523487], [0.31, 2.077294, 16.413421], [3.613531, 2.077294, 13.0547], [1.961766, 3.030941, 14.523487], [3.613531, 2.077294, 16.413421], [-1.341765, 4.938236, 13.0547], [0.31, 0.17, 14.523487], [-1.341765, 4.938236, 16.413421], [1.961765, 4.938236, 13.0547], [3.613531, 0.17, 14.523487], [1.961765, 4.938236, 16.413421]]}, "relaxed": {"symbols": ["S", "Pt", "Te", "S", "Pt", "Te", "S", "Pt", "Te", "S", "Mo", "Te", "S", "Mo", "Te", "S", "Mo", "Te", "S", "Mo", "Te"], "cell": [[6.607062, 0.0, 0.0], [-3.30353, 5.721883, 0.0], [0.0, 0.0, 23.206186]], "positions": [[2.20482, 3.805179, 9.591706], [0.000621, 3.813983, 8.411254], [1.097823, 1.906881, 7.001905], [2.206194, 0.011159, 9.586776], [-0.00065, 0.000407, 8.412624], [4.406419, 3.818096, 7.0], [5.499674, 1.906476, 9.594896], [3.303418, 1.907566, 8.401723], [1.102515, 5.718882, 7.000595], [0.316507, 2.078819, 12.804947], [-1.341542, 3.027153, 14.294109], [0.309858, 2.077168, 16.205196], [3.612022, 2.077378, 12.800928], [1.962985, 3.032777, 14.293084], [3.612627, 2.07711, 16.204954], [-1.343153, 4.930211, 12.817249], [0.310597, 0.170812, 14.293891], [-1.342543, 4.937721, 16.206186], [1.960601, 4.94436, 12.81007], [3.611988, 0.170839, 14.293834], [1.960999, 4.938555, 16.205479]]}}, "notes_on_the_results": {"warnings": ["One barrier is too near zero for this method to settle the type of alignment."]}, "run_times": ["r²SCAN+rVV10 relaxation of a free sheet in VASP, on 8×8 k-points (3 atoms): 341 s on 16 vCPUs (Intel Xeon).", "r²SCAN and HSE06 bands of a free sheet in VASP, on 12×12 k-points (3 atoms): 122 s on 16 vCPUs (AMD EPYC).", "r²SCAN bands of a free sheet with spin–orbit coupling in VASP, on 24×24 k-points (3 atoms): 206 s on 16 vCPUs (Intel Xeon).", "r²SCAN+rVV10 relaxation of a free sheet in VASP, on 10×10 k-points (3 atoms): 472 s on 16 vCPUs (Intel Xeon).", "r²SCAN and HSE06 bands of a free sheet in VASP, on 18×18 k-points (3 atoms): 262 s on 16 vCPUs (Intel Xeon).", "r²SCAN bands of a free sheet with spin–orbit coupling in VASP, on 36×36 k-points (3 atoms): 470 s on 16 vCPUs (Intel Xeon).", "r²SCAN+rVV10 search for the stack's spacing in VASP, on 4×4 k-points (21 atoms): 871 s on 16 vCPUs (AMD EPYC).", "r²SCAN+rVV10 relaxation of the stack in VASP, on 4×4 k-points (21 atoms): 701 s on 16 vCPUs (AMD EPYC).", "r²SCAN+rVV10 energy and dipole of the stack in VASP, on 4×4 k-points (21 atoms): 243 s on 16 vCPUs (Intel Xeon).", "r²SCAN+rVV10 energy and dipole of the stack's lower sheet in VASP, on 4×4 k-points (9 atoms): 125 s on 16 vCPUs (AMD EPYC).", "r²SCAN+rVV10 energy and dipole of the stack's upper sheet in VASP, on 4×4 k-points (12 atoms): 219 s on 16 vCPUs (AMD EPYC)."]}